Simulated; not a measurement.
{"title": "Diffusion of K through W₂C, by W vacancies", "series": ["Guests in W₂C, on the W site", "K in conducting carbides, on a metal's site"], "method": "Plane-wave PAW DFT in our DFT code, in a neutral periodic cell of the ideal crystal, of fixed size, at 0 K, with no zero-point energy or spin–orbit coupling. The learned potentials PET-MAD-S 1.6 and PET-OMat-S 1.0 proposed starting structures, and give none of the values. r²SCAN relaxed them with quicker settings: a 2×2×2 k-mesh, a smearing of 0.2 eV, coarser grids, larger cores for a host's late metals, and plane waves that fade out around 390 eV. r²SCAN's energies are single points at those structures, on a 6×6×6 mesh (interpolated from a coarser one) with that cutoff at 390 eV and a search for lower electronic and magnetic states, and are extrapolated from a smearing of 0.1 eV to none. PBEsol, RPBE and optB86b-vdW gave single points on the coarse mesh, with spin only where r²SCAN has moments and with those structures stretched to each one's own lattice, and take r²SCAN's correction for the mesh.", "search": "As the barrier was high, each potential led a search of its own. In the one that is kept, the potential found 30 forms and tried 189 paths between them. Over both, r²SCAN made 41 relaxations, screened the saddles that could matter by single points, and made 35 climbing-image elastic bands, from bent starts. No saddle's vibrations were calculated. The search allows one vacancy, within 5.3 Å of the guest, and at most one host atom on a wrong site, so it leaves out clusters of vacancies. This is diffusion through the perfect lattice, while in a real film grain boundaries are often much faster.", "definitions": "The migration barrier is the highest saddle of the lowest path found on which the guest can travel without end, over the defect's lowest form. The pair has to travel as a whole, so the vacancy must also get round the guest, or leave it and come back. A binding energy is positive where the two attract. The activation energies are the highest saddle over the lone guest on its site, with and without the cost of making the vacancy, and hold at low temperature while few guests are paired. But where a vacancy costs less than the binding energy, most guests on these sites are paired in equilibrium, so the one with equilibrium vacancies counts from the pair, and equals the migration barrier. Clusters aren't allowed for. A guest that prefers another sort of site has to pay that difference too. A removed host atom goes to a reservoir at either of two limits. Each is where the host meets that pure element (body-centred cubic W; diamond) or, if that comes first, where the other element's vacancies cost nothing. Each method has its own limits, which are named as in r²SCAN. These are outer bounds, which ignore antisites, the host's other compounds and any that the guest would form. A relaxation volume is by how much the defect would swell the crystal at a fixed shape (which the bulk modulus also assumes), and directions are on the conventional cell's three axes.", "known_errors": "Against measurements, the main method's activation energies with equilibrium vacancies, taken at a pure element's chemical potential or midway between the two and not at these records' narrower limits, were 51% off on average (2.25 eV, and at worst 101% too high, for Mo in MoSi₂) for 10 cases in TiC, ZrC, NbC, NiAl, MoSi₂, TiSi₂, CoSi₂ and TiN, and 9 were too high. That misses our mark for the values. The other functionals erred alike. The cell's size and the search's limits explain a part. The rest, which wasn't tested, is probably that real samples are off stoichiometry, and diffuse by clusters of defects or along boundaries. So diffusion in a real film may be many decades faster. The barrier wasn't checked apart from the other terms. In tests, a final mesh 1.6 times as dense moved 9 barriers by 0.01 eV on average (0.4% of their size, and 0.03 eV at most), and 21 vacancies' formation energies by 0.03 eV on average (1.4% of their size, and 0.13 eV at most). Cells of twice the size moved 14 barriers by 0.09 eV on average (3.0% of their size, and 0.39 eV at most), and 12 vacancies' formation energies by 0.07 eV on average (2.3% of their size, and 0.29 eV at most). VASP in our DFT code's place moved 7 barriers by 0.01 eV on average (0.3% of their size, and 0.02 eV at most), and 4 vacancies' formation energies by 0.01 eV on average (0.3% of their size, and 0.02 eV at most). The search can miss a lower path or form. Of 53 routes that a test searched again, twice as hard and with other potentials, 4 ended with a saddle or a resting form over 0.1 eV lower, and 2 with one that much higher, by up to 23% of the barrier. Binding energies are less sure in proportion. The denser mesh moved 7 of them by 0.03 eV on average (9% of their size, and 0.06 eV at most), and the larger cells moved 10 by 0.04 eV (10%, and 0.14 eV at most).", "host": {"name": "W₂C", "structure": "ε-Fe₂N type, a hexagonal metal with half its octahedral holes filled", "space_group": "P-31m (162)", "r²SCAN lattice constants, Å": [5.226, 5.226, 4.745], "r²SCAN bulk modulus, GPa": 352, "supercell": "108 sites, at least 11.48 Å from their images", "formation energy, eV per atom": {"r²SCAN": -0.03, "PBEsol": -0.08, "RPBE": -0.05, "optB86b-vdW": -0.07}, "r²SCAN mean Bader charges, e": {"W": 0.89, "C": -1.78}, "r²SCAN chemical potentials, in eV from the pure elements'": {"W-rich": {"W": 0.0, "C": -0.08}, "C-rich": {"W": -0.04, "C": 0.0}}}, "values": {"migration barrier, eV": {"r²SCAN": 4.63, "PBEsol": 4.78, "RPBE": 4.42, "optB86b-vdW": 4.55}, "vacancy's formation energy, eV": {"against pure W": {"r²SCAN": 1.42, "PBEsol": 1.89, "RPBE": 1.39, "optB86b-vdW": 1.73}, "W-rich": {"r²SCAN": 1.42, "PBEsol": 1.87, "RPBE": 1.37, "optB86b-vdW": 1.7}, "C-rich": {"r²SCAN": 1.38, "PBEsol": 1.76, "RPBE": 1.31, "optB86b-vdW": 1.63}}, "activation energy with equilibrium vacancies, eV": {"W-rich": {"r²SCAN": 4.63, "PBEsol": 4.78, "RPBE": 4.42, "optB86b-vdW": 4.55}, "C-rich": {"r²SCAN": 4.63, "PBEsol": 4.78, "RPBE": 4.42, "optB86b-vdW": 4.55}}, "binding energy of the lowest pair, eV": {"r²SCAN": 2.09, "PBEsol": 1.99, "RPBE": 1.89, "optB86b-vdW": 1.95}, "activation energy at a fixed concentration of vacancies, eV": {"r²SCAN": 2.55, "PBEsol": 2.78, "RPBE": 2.53, "optB86b-vdW": 2.6}, "r²SCAN binding energy of a pair 5.17 Å apart, partly with the quicker settings, eV": 0.01, "the path's highest hop that moves the guest": {"in which": "an atom of W moves 2.9 Å and the guest moves 1.33 Å", "its top over the lowest pair, eV": {"r²SCAN": 4.04, "PBEsol": 4.13, "RPBE": 3.95, "optB86b-vdW": 4.0}}, "directions": "That barrier is for travel within the (0 0 1) plane or any equivalent. A vacancy that goes further than 5.3 Å from the guest wasn't tried, and might open more directions at that barrier.", "migration barrier in all three dimensions (an upper bound), eV": {"r²SCAN": 4.69, "PBEsol": 4.84, "RPBE": 4.54, "optB86b-vdW": 4.62}, "agreement": "r²SCAN, PBEsol, RPBE and optB86b-vdW put the migration barrier from 4.42 to 4.78 eV, a spread of 8% of r²SCAN's value."}, "rates": {"about": "Each is log₁₀ of a rate in s⁻¹, as ν exp(−E/kT) with that functional's energy. ν is 2.6 THz, the frequency in a sine-shaped well of the limiting hop's r²SCAN height, length and mass. That leaves out the entropy and the number of equivalent hops, which can add two or more decades, and an error of 0.1 eV is 0.75 decades at 400 °C.", "one pair's passages over the highest saddle": {"100 °C": {"r²SCAN": -50.2, "PBEsol": -52.1, "RPBE": -47.3, "optB86b-vdW": -49.0}, "400 °C": {"r²SCAN": -22.3, "PBEsol": -23.3, "RPBE": -20.7, "optB86b-vdW": -21.7}, "800 °C": {"r²SCAN": -9.3, "PBEsol": -10.0, "RPBE": -8.3, "optB86b-vdW": -9.0}}}, "the lowest form, in r²SCAN": {"form": "The guest lies off the sites, 1.46 Å from the nearest. Empty sites: W (1.5 Å from the guest), W (1.5 Å from the guest).", "guest's nearest atoms' distances, Å": {"C": [2.59, 2.6, 2.73, 2.73, 2.74, 2.74], "W": [2.74, 2.74, 2.74, 2.74]}, "guest's Bader charge, e": 0.6, "guest's Bader volume, Å³": 12.9, "guest's moment, μB": 0.0, "relaxation volume, Å³": 1.0, "atoms around the guest (x y z from it, Å)": "C 1.30 2.24 -0.06; C -1.30 -2.25 0.05; C -1.32 0.72 2.28; C 1.29 -0.78 2.28; C -1.29 0.78 -2.29; C 1.32 -0.73 -2.29; W -0.46 2.41 -1.21; W -2.32 -0.81 1.20; W 2.32 0.81 -1.21; W 0.46 -2.42 1.20; W -2.22 2.25 1.18; W 3.06 -0.79 1.18; W -3.06 0.79 -1.19; W 2.22 -2.26 -1.19"}, "the highest saddle, in r²SCAN": {"on a hop in which": "an atom of W moves 3.09 Å and an atom of C moves 1.57 Å", "guest's nearest atoms' distances, Å": {"C": [2.49, 2.51, 2.6], "W": [2.8, 2.94, 2.99, 3.06, 3.13, 3.18, 3.19, 3.22]}, "guest's Bader charge, e": 0.56, "guest's Bader volume, Å³": 13.1, "guest's moment, μB": 0.0, "relaxation volume, Å³": 8.4, "atoms around the guest (x y z from it, Å)": "C 1.79 0.21 -1.72; C -0.92 1.70 -1.61; C -0.05 -2.14 1.47; W -2.02 0.22 1.92; W 0.93 1.86 2.08; W -0.01 -2.95 -0.47; W 1.83 -1.83 1.64; W -2.80 -1.35 -0.36; W 2.81 -1.33 -0.67; W 2.66 1.69 -0.48; W -2.69 1.71 -0.47; W -0.10 3.23 -0.44; W 0.92 -1.27 -2.91; C 1.67 0.06 2.91; W 0.81 1.70 -2.80; W -1.80 0.27 -2.87"}, "path": {"about": "Energies here are r²SCAN's with the quicker settings, over form A, which is the lowest with the final ones. These hops can be repeated without end, and each round advances the guest by 2.61 Å along [1 0 0] on average.", "forms": {"A": {"energy, eV": 0.0, "form": "The guest lies off the sites, 1.46 Å from the nearest. Empty sites: W (1.5 Å from the guest), W (1.5 Å from the guest)."}, "B": {"energy, eV": 2.28, "form": "The guest is on a site of W, 0.14 Å from its centre. Empty site: W (5.1 Å from the guest)."}, "C": {"energy, eV": 2.11, "form": "The guest is on a site of W, 0.6 Å from its centre. Empty site: W (2.6 Å from the guest)."}, "D": {"energy, eV": 2.19, "form": "The guest is on a site of W, 0.29 Å from its centre. Empty site: W (2.8 Å from the guest)."}, "E": {"energy, eV": 2.07, "form": "The guest is on a site of W, 0.16 Å from its centre. Empty site: W (5.1 Å from the guest)."}, "F": {"energy, eV": 2.87, "form": "The guest lies off the sites, 0.74 Å from the nearest. Empty or shared sites: W (0.7 Å from the guest), C (1.7 Å from the guest), W (2.2 Å from the guest). An atom of C (2.6 Å from the guest) lies off the sites, 1.93 Å from an atom of W."}, "G": {"energy, eV": 1.79, "form": "The guest is on a site of W, 0.63 Å from its centre. Empty site: W (2.4 Å from the guest)."}}, "hops": [{"from": "A", "to": "B", "in which": "an atom of W moves 2.9 Å and the guest moves 1.33 Å", "top, eV": 4.01}, {"from": "B", "to": "C", "in which": "an atom of W moves 2.76 Å", "top, eV": 4.32}, {"from": "C", "to": "D", "in which": "the guest moves 2.31 Å", "top, eV": 2.78}, {"from": "D", "to": "E", "in which": "an atom of W moves 2.83 Å", "top, eV": 4.14}, {"from": "E", "to": "F", "in which": "an atom of W moves 3.09 Å and an atom of C moves 1.57 Å", "top, eV": 4.63}, {"from": "F", "to": "G", "in which": "an atom of C moves 1.57 Å", "top, eV": 3.24}, {"from": "G", "to": "G", "in which": "the guest moves 1.92 Å", "top, eV": 2.18}, {"from": "G", "to": "F", "in which": "an atom of C moves 1.57 Å", "top, eV": 3.24}, {"from": "F", "to": "E", "in which": "an atom of W moves 3.09 Å and an atom of C moves 1.57 Å", "top, eV": 4.63}, {"from": "E", "to": "D", "in which": "an atom of W moves 2.83 Å", "top, eV": 4.14}, {"from": "D", "to": "C", "in which": "the guest moves 2.31 Å", "top, eV": 2.78}, {"from": "C", "to": "B", "in which": "an atom of W moves 2.76 Å", "top, eV": 4.32}, {"from": "B", "to": "A", "in which": "an atom of W moves 2.9 Å and the guest moves 1.33 Å", "top, eV": 4.01}]}, "run_times": ["r²SCAN relaxation of the perfect supercell, in our DFT code (108 atoms): 67 s on 16 vCPUs (AMD EPYC).", "r²SCAN single points at the full cutoff, on the fine mesh with a search for lower electronic states, and on the coarse mesh, in our DFT code, 2 runs (107 to 108 atoms): 390 to 398 s each on 32 vCPUs (AMD EPYC, Intel Xeon).", "single points in PBEsol, RPBE, optB86b-vdW, in our DFT code, 2 runs (107 to 108 atoms): 149 to 164 s each on 8 vCPUs (AMD EPYC).", "relaxations of a reference crystal or molecule in each functional, in our DFT code, 8 runs (1 to 9 atoms): 4 to 70 s each on 8 vCPUs (AMD EPYC).", "a search for forms and paths with the learned potential PET-OMat-S 1.0, which only proposes structures (107 atoms): 2,044 s on 8 vCPUs (AMD EPYC).", "a stretch of the search for the lowest path, which is many r²SCAN relaxations and elastic bands, in our DFT code, 2 runs (107 atoms): 223 to 510 s each on one H100.", "a search for forms and paths with the learned potential PET-MAD-S 1.6, which only proposes structures (107 atoms): 2,431 s on 8 vCPUs (AMD EPYC).", "r²SCAN single points at the full cutoff, on the fine mesh with a search for lower electronic states, and on the coarse mesh, in our DFT code, 5 runs (107 to 108 atoms): 28 to 67 s each on one H100.", "single points in PBEsol, RPBE, optB86b-vdW, in our DFT code, 2 runs (107 to 108 atoms): 12 to 23 s each on one H100.", "a search for single sites' forms with the learned potential PET-OMat-S 1.0, which only proposes structures, 2 runs (107 to 108 atoms): 44 to 412 s each on 4 vCPUs (AMD EPYC, Intel Xeon).", "r²SCAN relaxations of one site, in our DFT code, 2 runs (107 to 108 atoms): 114 to 577 s each on 8 vCPUs (AMD EPYC, AMD EPYC 9755)."]}